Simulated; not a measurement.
{"formula": "Rb2KFeF6", "space_group": "Fm-3m", "property": "electronic permittivity and Born charges", "method": {"name": "HSE06 perturbation theory, with the ions held, on the structure from r²SCAN+U (U = 2.5 eV on Fe), in its magnetic order", "program": "dft", "known_error": "In our tests of HSE06 on 15 magnetic insulators, beside four in which it gave no value or didn't finish, the electronic permittivity was typically 6% from the measured one, and no crystal's mean error was much over 10%, except in two compounds of Eu, whose values were 20 and 51% too high."}, "notes": ["The indices and the reflectance, at normal incidence, hold well below the gap and above the vibrations, and the polarisability is by Clausius and Mossotti's relation.", "Tensors have x along a and y in the plane of a and b, and a Born tensor is that of the atom at its site's listed position, with a row for each direction of the field.", "The remaining notes are on the crystal's structure and ground state.", "In our tests on five chlorides and bromides, the gap in r²SCAN with a U was up to 1.5 eV too narrow. We have tested no fluoride, whose gap may be several eV too narrow.", "r²SCAN+U can choose the wrong magnetic order, or give one to a crystal that really has none."], "caution": "Some of these results are doubtful; see the notes after them.", "values": {"electronic_permittivity": 2.08, "refractive_index": 1.44, "principal_refractive_indices": [1.442, 1.442, 1.442], "birefringence": 0.0, "reflectance_below_the_gap": 0.033, "electronic_polarisability_Å3_per_formula_unit": 11.0, "electronic_permittivity_tensor": [[2.08, 0, 0], [0, 2.08, 0], [0, 0, 2.08]], "born_charges_e": [{"site": "Rb", "mean": 1.22}, {"site": "K", "mean": 1.26}, {"site": "Fe", "mean": 3.15}, {"site": "F", "mean": -1.14, "tensor": [[-1.69, 0, 0], [0, -0.87, 0], [0, 0, -0.87]]}]}, "structure": {"cell": {"a": 8.872}, "sites": [["Rb", "8c", 0.25, 0.25, 0.25], ["K", "4a", 0, 0, 0], ["Fe", "4b", 0.5, 0.5, 0.5], ["F", "24e", 0.2814, 0, 0]], "relaxed_in": "r²SCAN+U (U = 2.5 eV on Fe)", "starting_structure": "a measured one from the Crystallography Open Database"}, "ground_state": {"method": "r²SCAN+U", "program": "dft", "energy_above_hull_meV_per_atom": 0, "magnetic_order": "ferromagnetic", "kind_of_order_is_decided_in_this_method": false}, "notes_on_the_results": {"notes": ["The structure's stability wasn't tested in HSE06. In r²SCAN+U a vibration at Γ is imaginary, at 56i cm⁻¹.", "The remaining notes are on the crystal's structure and ground state.", "The magnetic order is undecided, since the lowest states are too close to rank with confidence.", "The gap depends on the order: in r²SCAN+U and on the same k-points, another state, with opposed spins and no net moment, has a gap that is 0.12 eV wider."]}, "run_times": {"this_property": ["HSE06 single point (10 atoms, 16 k-points, spin-polarised): 7 s on 16 vCPUs (Intel Xeon).", "HSE06 DFPT permittivity and Born charges with their ground state (10 atoms, 16 k-points, further k-points of its own for the field's response, spin-polarised): 64 s on 16 vCPUs (Intel Xeon).", "Together these used 19 vCPU-minutes."]}}